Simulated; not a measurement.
{"series": "Core levels after adsorption of SiMe3F on hydroxylated amorphous oxides", "what_changes": "the oxide", "about": "These values are gathered from the members' own records, and the series may have further members that aren't given here. A pair of members is compared in the methods that have both. The methods disagree on it if two put it in opposite orders, each by more than any stated margin, and it's otherwise too close to tell if one is within that margin. Signs are counted likewise. A percentage is null where the mean size is within the margin. Agreement between methods doesn't show that they're right.", "quantities": [{"quantity": "Si 2p3/2 binding energy from the clean face's vacuum level, in eV", "methods_and_checks": ["Plane-wave PAW DFT in VASP 6.6.1, as the difference of total energies with and without a core hole, corrected on a surface for the hole's periodic images. Each functional takes the same structure, which r²SCAN+rVV10 in our DFT code relaxed, mostly from a learned potential's proposal. Each element's binding energies are tied to one measured line, so the functionals' agreement on their size shows little, and it's their changes between members that test them. The runs have a frozen core, and on our test molecules r²SCAN's 2p shifts of Al, Si, P and S were on average 6 to 7% larger than all-electron PySCF's, by up to 0.6 eV, and some metals' were off by as large a share or more. A small shift whose initial- and final-state parts nearly cancel can be off by a larger one. A member with unlike atoms of an element gives the sort that its note names. Unless the quantity names an element, that atom can be of another element from one member to the next, as the one that binds comes first. Outside metals each face has its own zero, its vacuum level, so a change of binding energy between faces includes that of their potentials, and spectra wouldn't show it as it stands. Members can differ in their site and coverage, and their own records have the known errors."], "members": [{"member": "amorphous Al₂O₃ with 7.2 OH per nm²", "note": "2p3/2 of Si in SiMe3F, bonded to F and 3 C; its sort is unchecked against measurements", "r²SCAN": 107.32, "HSE06": 107.37, "PBEsol": 107.2}, {"member": "amorphous SiO₂ with 4.1 OH per nm²", "note": "2p3/2 of Si in SiMe3F (which has no bond to the surface), bonded to F and 3 C; its sort is unchecked against measurements", "r²SCAN": 106.59, "HSE06": 106.62, "PBEsol": 106.5}, {"member": "amorphous HfO₂ with 6.7 OH per nm²", "note": "2p3/2 of Si in SiMe3F, bonded to F and 3 C; its sort is unchecked against measurements", "r²SCAN": 106.6, "HSE06": 106.66, "PBEsol": 106.48}], "agreement": {"margin": 0.1, "all methods": {"on_each_member's_sign": {"agree": 3, "disagree": 0}, "on_each_pair's_order": {"agree": 2, "disagree": 0, "too_close_to_tell": 1}}, "HSE06 against r²SCAN": {"on_each_member's_sign": {"agree": 3, "disagree": 0}, "on_each_pair's_order": {"agree": 2, "disagree": 0, "too_close_to_tell": 1}, "mean_difference": 0.0467, "mean_absolute_difference_as_percent_of_the_mean_size": 0.0, "mean_absolute_difference_in_changes_between_members_as_percent_of_their_mean_size": 4.1}, "PBEsol against r²SCAN": {"on_each_member's_sign": {"agree": 3, "disagree": 0}, "on_each_pair's_order": {"agree": 2, "disagree": 0, "too_close_to_tell": 1}, "mean_difference": -0.11, "mean_absolute_difference_as_percent_of_the_mean_size": 0.1, "mean_absolute_difference_in_changes_between_members_as_percent_of_their_mean_size": 4.1}}}, {"quantity": "shift from free SiMe3F's Si bonded to F and 3 C, in eV", "methods_and_checks": ["Plane-wave PAW DFT in VASP 6.6.1, as the difference of total energies with and without a core hole, corrected on a surface for the hole's periodic images. Each functional takes the same structure, which r²SCAN+rVV10 in our DFT code relaxed, mostly from a learned potential's proposal. Each element's binding energies are tied to one measured line, so the functionals' agreement on their size shows little, and it's their changes between members that test them. The runs have a frozen core, and on our test molecules r²SCAN's 2p shifts of Al, Si, P and S were on average 6 to 7% larger than all-electron PySCF's, by up to 0.6 eV, and some metals' were off by as large a share or more. A small shift whose initial- and final-state parts nearly cancel can be off by a larger one. A member with unlike atoms of an element gives the sort that its note names. Unless the quantity names an element, that atom can be of another element from one member to the next, as the one that binds comes first. Outside metals each face has its own zero, its vacuum level, so a change of binding energy between faces includes that of their potentials, and spectra wouldn't show it as it stands. Members can differ in their site and coverage, and their own records have the known errors."], "members": [{"member": "amorphous Al₂O₃ with 7.2 OH per nm²", "note": "2p3/2 of Si in SiMe3F, bonded to F and 3 C; counted from free SiMe3F's Si bonded to F and 3 C; its sort is unchecked against measurements", "r²SCAN": 0.27, "HSE06": 0.29, "PBEsol": 0.18}, {"member": "amorphous SiO₂ with 4.1 OH per nm²", "note": "2p3/2 of Si in SiMe3F (which has no bond to the surface), bonded to F and 3 C; counted from free SiMe3F's Si bonded to F and 3 C; its sort is unchecked against measurements", "r²SCAN": -0.46, "HSE06": -0.47, "PBEsol": -0.52}, {"member": "amorphous HfO₂ with 6.7 OH per nm²", "note": "2p3/2 of Si in SiMe3F, bonded to F and 3 C; counted from free SiMe3F's Si bonded to F and 3 C; its sort is unchecked against measurements", "r²SCAN": -0.45, "HSE06": -0.43, "PBEsol": -0.54}], "agreement": {"margin": 0.1, "all methods": {"on_each_member's_sign": {"agree": 3, "disagree": 0}, "on_each_pair's_order": {"agree": 2, "disagree": 0, "too_close_to_tell": 1}}, "HSE06 against r²SCAN": {"on_each_member's_sign": {"agree": 3, "disagree": 0}, "on_each_pair's_order": {"agree": 2, "disagree": 0, "too_close_to_tell": 1}, "mean_difference": 0.01, "mean_absolute_difference_as_percent_of_the_mean_size": 4.2, "mean_absolute_difference_in_changes_between_members_as_percent_of_their_mean_size": 4.1}, "PBEsol against r²SCAN": {"on_each_member's_sign": {"agree": 3, "disagree": 0}, "on_each_pair's_order": {"agree": 2, "disagree": 0, "too_close_to_tell": 1}, "mean_difference": -0.08, "mean_absolute_difference_as_percent_of_the_mean_size": 20.3, "mean_absolute_difference_in_changes_between_members_as_percent_of_their_mean_size": 4.1}}}, {"quantity": "F 1s binding energy from the clean face's vacuum level, in eV", "methods_and_checks": ["Plane-wave PAW DFT in VASP 6.6.1, as the difference of total energies with and without a core hole, corrected on a surface for the hole's periodic images. Each functional takes the same structure, which r²SCAN+rVV10 in our DFT code relaxed, mostly from a learned potential's proposal. Each element's binding energies are tied to one measured line, so the functionals' agreement on their size shows little, and it's their changes between members that test them. The runs have a frozen core, and on our test molecules r²SCAN's 2p shifts of Al, Si, P and S were on average 6 to 7% larger than all-electron PySCF's, by up to 0.6 eV, and some metals' were off by as large a share or more. A small shift whose initial- and final-state parts nearly cancel can be off by a larger one. A member with unlike atoms of an element gives the sort that its note names. Unless the quantity names an element, that atom can be of another element from one member to the next, as the one that binds comes first. Outside metals each face has its own zero, its vacuum level, so a change of binding energy between faces includes that of their potentials, and spectra wouldn't show it as it stands. Members can differ in their site and coverage, and their own records have the known errors."], "members": [{"member": "amorphous Al₂O₃ with 7.2 OH per nm²", "note": "1s of F in SiMe3F, bonded to Si, and to Al of the surface; its sort is unchecked against measurements", "r²SCAN": 692.71, "HSE06": 692.6, "PBEsol": 692.56}, {"member": "amorphous SiO₂ with 4.1 OH per nm²", "note": "1s of F in SiMe3F (which has no bond to the surface), bonded to Si; its sort is unchecked against measurements", "r²SCAN": 691.7, "HSE06": 691.6, "PBEsol": 691.6}, {"member": "amorphous HfO₂ with 6.7 OH per nm²", "note": "1s of F in SiMe3F, bonded to Si, and to Hf of the surface; its sort is unchecked against measurements", "r²SCAN": 691.6, "HSE06": 691.52, "PBEsol": 691.45}], "agreement": {"margin": 0.1, "all methods": {"on_each_member's_sign": {"agree": 3, "disagree": 0}, "on_each_pair's_order": {"agree": 2, "disagree": 0, "too_close_to_tell": 1}}, "HSE06 against r²SCAN": {"on_each_member's_sign": {"agree": 3, "disagree": 0}, "on_each_pair's_order": {"agree": 2, "disagree": 0, "too_close_to_tell": 1}, "mean_difference": -0.0967, "mean_absolute_difference_as_percent_of_the_mean_size": 0.0, "mean_absolute_difference_in_changes_between_members_as_percent_of_their_mean_size": 2.7}, "PBEsol against r²SCAN": {"on_each_member's_sign": {"agree": 3, "disagree": 0}, "on_each_pair's_order": {"agree": 2, "disagree": 0, "too_close_to_tell": 1}, "mean_difference": -0.133, "mean_absolute_difference_as_percent_of_the_mean_size": 0.0, "mean_absolute_difference_in_changes_between_members_as_percent_of_their_mean_size": 4.5}}}, {"quantity": "shift from free SiMe3F's F bonded to Si, in eV", "methods_and_checks": ["Plane-wave PAW DFT in VASP 6.6.1, as the difference of total energies with and without a core hole, corrected on a surface for the hole's periodic images. Each functional takes the same structure, which r²SCAN+rVV10 in our DFT code relaxed, mostly from a learned potential's proposal. Each element's binding energies are tied to one measured line, so the functionals' agreement on their size shows little, and it's their changes between members that test them. The runs have a frozen core, and on our test molecules r²SCAN's 2p shifts of Al, Si, P and S were on average 6 to 7% larger than all-electron PySCF's, by up to 0.6 eV, and some metals' were off by as large a share or more. A small shift whose initial- and final-state parts nearly cancel can be off by a larger one. A member with unlike atoms of an element gives the sort that its note names. Unless the quantity names an element, that atom can be of another element from one member to the next, as the one that binds comes first. Outside metals each face has its own zero, its vacuum level, so a change of binding energy between faces includes that of their potentials, and spectra wouldn't show it as it stands. Members can differ in their site and coverage, and their own records have the known errors."], "members": [{"member": "amorphous Al₂O₃ with 7.2 OH per nm²", "note": "1s of F in SiMe3F, bonded to Si, and to Al of the surface; counted from free SiMe3F's F bonded to Si; its sort is unchecked against measurements", "r²SCAN": 0.84, "HSE06": 0.82, "PBEsol": 0.72}, {"member": "amorphous SiO₂ with 4.1 OH per nm²", "note": "1s of F in SiMe3F (which has no bond to the surface), bonded to Si; counted from free SiMe3F's F bonded to Si; its sort is unchecked against measurements", "r²SCAN": -0.16, "HSE06": -0.18, "PBEsol": -0.24}, {"member": "amorphous HfO₂ with 6.7 OH per nm²", "note": "1s of F in SiMe3F, bonded to Si, and to Hf of the surface; counted from free SiMe3F's F bonded to Si; its sort is unchecked against measurements", "r²SCAN": -0.26, "HSE06": -0.26, "PBEsol": -0.4}], "agreement": {"margin": 0.1, "all methods": {"on_each_member's_sign": {"agree": 3, "disagree": 0}, "on_each_pair's_order": {"agree": 2, "disagree": 0, "too_close_to_tell": 1}}, "HSE06 against r²SCAN": {"on_each_member's_sign": {"agree": 3, "disagree": 0}, "on_each_pair's_order": {"agree": 2, "disagree": 0, "too_close_to_tell": 1}, "mean_difference": -0.0133, "mean_absolute_difference_as_percent_of_the_mean_size": 3.2, "mean_absolute_difference_in_changes_between_members_as_percent_of_their_mean_size": 1.8}, "PBEsol against r²SCAN": {"on_each_member's_sign": {"agree": 3, "disagree": 0}, "on_each_pair's_order": {"agree": 2, "disagree": 0, "too_close_to_tell": 1}, "mean_difference": -0.113, "mean_absolute_difference_as_percent_of_the_mean_size": 27.0, "mean_absolute_difference_in_changes_between_members_as_percent_of_their_mean_size": 5.5}}}, {"quantity": "C 1s binding energy from the clean face's vacuum level, in eV", "methods_and_checks": ["Plane-wave PAW DFT in VASP 6.6.1, as the difference of total energies with and without a core hole, corrected on a surface for the hole's periodic images. Each functional takes the same structure, which r²SCAN+rVV10 in our DFT code relaxed, mostly from a learned potential's proposal. Each element's binding energies are tied to one measured line, so the functionals' agreement on their size shows little, and it's their changes between members that test them. The runs have a frozen core, and on our test molecules r²SCAN's 2p shifts of Al, Si, P and S were on average 6 to 7% larger than all-electron PySCF's, by up to 0.6 eV, and some metals' were off by as large a share or more. A small shift whose initial- and final-state parts nearly cancel can be off by a larger one. A member with unlike atoms of an element gives the sort that its note names. Unless the quantity names an element, that atom can be of another element from one member to the next, as the one that binds comes first. Outside metals each face has its own zero, its vacuum level, so a change of binding energy between faces includes that of their potentials, and spectra wouldn't show it as it stands. Members can differ in their site and coverage, and their own records have the known errors."], "members": [{"member": "amorphous Al₂O₃ with 7.2 OH per nm²", "note": "1s of C in SiMe3F, bonded to 3 H and Si; its sort is unchecked against measurements", "r²SCAN": 289.95, "HSE06": 290.0, "PBEsol": 289.92}, {"member": "amorphous SiO₂ with 4.1 OH per nm²", "note": "1s of C in SiMe3F (which has no bond to the surface), bonded to 3 H and Si; its sort is unchecked against measurements", "r²SCAN": 289.33, "HSE06": 289.35, "PBEsol": 289.32}, {"member": "amorphous HfO₂ with 6.7 OH per nm²", "note": "1s of C in SiMe3F, bonded to 3 H and Si; its sort is unchecked against measurements", "r²SCAN": 289.3, "HSE06": 289.35, "PBEsol": 289.27}], "agreement": {"margin": 0.1, "all methods": {"on_each_member's_sign": {"agree": 3, "disagree": 0}, "on_each_pair's_order": {"agree": 2, "disagree": 0, "too_close_to_tell": 1}}, "HSE06 against r²SCAN": {"on_each_member's_sign": {"agree": 3, "disagree": 0}, "on_each_pair's_order": {"agree": 2, "disagree": 0, "too_close_to_tell": 1}, "mean_difference": 0.04, "mean_absolute_difference_as_percent_of_the_mean_size": 0.0, "mean_absolute_difference_in_changes_between_members_as_percent_of_their_mean_size": 4.6}, "PBEsol against r²SCAN": {"on_each_member's_sign": {"agree": 3, "disagree": 0}, "on_each_pair's_order": {"agree": 2, "disagree": 0, "too_close_to_tell": 1}, "mean_difference": -0.0233, "mean_absolute_difference_as_percent_of_the_mean_size": 0.0, "mean_absolute_difference_in_changes_between_members_as_percent_of_their_mean_size": 3.1}}}, {"quantity": "shift from free SiMe3F's C bonded to 3 H and Si, in eV", "methods_and_checks": ["Plane-wave PAW DFT in VASP 6.6.1, as the difference of total energies with and without a core hole, corrected on a surface for the hole's periodic images. Each functional takes the same structure, which r²SCAN+rVV10 in our DFT code relaxed, mostly from a learned potential's proposal. Each element's binding energies are tied to one measured line, so the functionals' agreement on their size shows little, and it's their changes between members that test them. The runs have a frozen core, and on our test molecules r²SCAN's 2p shifts of Al, Si, P and S were on average 6 to 7% larger than all-electron PySCF's, by up to 0.6 eV, and some metals' were off by as large a share or more. A small shift whose initial- and final-state parts nearly cancel can be off by a larger one. A member with unlike atoms of an element gives the sort that its note names. Unless the quantity names an element, that atom can be of another element from one member to the next, as the one that binds comes first. Outside metals each face has its own zero, its vacuum level, so a change of binding energy between faces includes that of their potentials, and spectra wouldn't show it as it stands. Members can differ in their site and coverage, and their own records have the known errors."], "members": [{"member": "amorphous Al₂O₃ with 7.2 OH per nm²", "note": "1s of C in SiMe3F, bonded to 3 H and Si; counted from free SiMe3F's C bonded to 3 H and Si; its sort is unchecked against measurements", "r²SCAN": -0.18, "HSE06": -0.16, "PBEsol": -0.26}, {"member": "amorphous SiO₂ with 4.1 OH per nm²", "note": "1s of C in SiMe3F (which has no bond to the surface), bonded to 3 H and Si; counted from free SiMe3F's C bonded to 3 H and Si; its sort is unchecked against measurements", "r²SCAN": -0.8, "HSE06": -0.81, "PBEsol": -0.86}, {"member": "amorphous HfO₂ with 6.7 OH per nm²", "note": "1s of C in SiMe3F, bonded to 3 H and Si; counted from free SiMe3F's C bonded to 3 H and Si; its sort is unchecked against measurements", "r²SCAN": -0.83, "HSE06": -0.81, "PBEsol": -0.92}], "agreement": {"margin": 0.1, "all methods": {"on_each_member's_sign": {"agree": 3, "disagree": 0}, "on_each_pair's_order": {"agree": 2, "disagree": 0, "too_close_to_tell": 1}}, "HSE06 against r²SCAN": {"on_each_member's_sign": {"agree": 3, "disagree": 0}, "on_each_pair's_order": {"agree": 2, "disagree": 0, "too_close_to_tell": 1}, "mean_difference": 0.01, "mean_absolute_difference_as_percent_of_the_mean_size": 2.8, "mean_absolute_difference_in_changes_between_members_as_percent_of_their_mean_size": 4.6}, "PBEsol against r²SCAN": {"on_each_member's_sign": {"agree": 3, "disagree": 0}, "on_each_pair's_order": {"agree": 2, "disagree": 0, "too_close_to_tell": 1}, "mean_difference": -0.0767, "mean_absolute_difference_as_percent_of_the_mean_size": 12.7, "mean_absolute_difference_in_changes_between_members_as_percent_of_their_mean_size": 4.6}}}, {"quantity": "shift from the substrate's own line, of a surface atom that the species has changed, in eV", "methods_and_checks": ["Plane-wave PAW DFT in VASP 6.6.1, as the difference of total energies with and without a core hole, corrected on a surface for the hole's periodic images. Each functional takes the same structure, which r²SCAN+rVV10 in our DFT code relaxed, mostly from a learned potential's proposal. Each element's binding energies are tied to one measured line, so the functionals' agreement on their size shows little, and it's their changes between members that test them. The runs have a frozen core, and on our test molecules r²SCAN's 2p shifts of Al, Si, P and S were on average 6 to 7% larger than all-electron PySCF's, by up to 0.6 eV, and some metals' were off by as large a share or more. A small shift whose initial- and final-state parts nearly cancel can be off by a larger one. A member with unlike atoms of an element gives the sort that its note names. Unless the quantity names an element, that atom can be of another element from one member to the next, as the one that binds comes first. Outside metals each face has its own zero, its vacuum level, so a change of binding energy between faces includes that of their potentials, and spectra wouldn't show it as it stands. Members can differ in their site and coverage, and their own records have the known errors."], "members": [{"member": "amorphous Al₂O₃ with 7.2 OH per nm²", "note": "2p3/2 of surface Al bonded to 5 O, and to F of the species; its sort is unchecked against measurements", "r²SCAN": 0.92, "HSE06": 0.94, "PBEsol": 0.88}, {"member": "amorphous HfO₂ with 6.7 OH per nm²", "note": "4f7/2 of surface Hf bonded to 6 O, and to F of the species; its sort is unchecked against measurements", "r²SCAN": 0.32, "HSE06": 0.34, "PBEsol": 0.3}], "agreement": {"margin": 0.1, "all methods": {"on_each_member's_sign": {"agree": 2, "disagree": 0}, "on_each_pair's_order": {"agree": 1, "disagree": 0}}, "HSE06 against r²SCAN": {"on_each_member's_sign": {"agree": 2, "disagree": 0}, "on_each_pair's_order": {"agree": 1, "disagree": 0}, "mean_difference": 0.02, "mean_absolute_difference_as_percent_of_the_mean_size": 3.2, "mean_absolute_difference_in_changes_between_members_as_percent_of_their_mean_size": 0.0}, "PBEsol against r²SCAN": {"on_each_member's_sign": {"agree": 2, "disagree": 0}, "on_each_pair's_order": {"agree": 1, "disagree": 0}, "mean_difference": -0.03, "mean_absolute_difference_as_percent_of_the_mean_size": 4.8, "mean_absolute_difference_in_changes_between_members_as_percent_of_their_mean_size": 3.3}}}]}